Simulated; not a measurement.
{"formula": "Cu3GeSeS3", "space_group": "Cm", "property": "optical response and colour of a metal", "method": {"name": "r²SCAN", "program": "dft", "known_error": "In our tests on 21 metals, its reflectance near 633 nm missed the measured one by 4 percentage points in the median, but by 19 to 28 in copper, TiN and AuAl₂, and in an earlier test by 38 in VN."}, "notes": ["The spectrum is that of independent particles, without local fields or spin–orbit coupling. The free electrons' damping isn't calculated, but taken as 0.1 eV. The transitions between bands are smeared by 0.1 eV, and their lifetimes, which would smooth peaks and dips, are left out.", "A reflectance is a flat surface's at normal incidence, and the colour is that of its mirror reflection in daylight. They and ε are means over polarisations. The film is free-standing and has that mean ε, and the sunlight is AM1.5G. The sphere is far smaller than the wavelength, and a value for a range is a mean over photon energy. The dip is the lowest clear local minimum from 390 to 750 nm, and its place is only rough.", "r²SCAN puts the filled d bands of Cu too high, so any transitions from them begin too low, in a true metal by some tenths of an eV.", "The lowest plasmon is taken as the first energy at which ε₁ rises through zero with an ε₂ under 2, or under 5 if that zero is sharp. The strongest peak of energy loss can lie far higher."], "structure": {"cell": {"a": 7.524, "b": 7.448, "c": 6.519, "beta": 125.09}, "sites": [["Cu", "2a", 0, 0, 0], ["Cu", "4b", 0.0021, 0.2642, 0.5233], ["Ge", "2a", 0.4896, 0, 0.0088], ["Se", "2a", 0.8769, 0, 0.2682], ["S", "2a", 0.3692, 0, 0.2575], ["S", "4b", 0.3702, 0.247, 0.7601]], "relaxed_in": "r²SCAN", "starting_structure": "a calculated one from the Open Quantum Materials Database"}, "values": {"unscreened_plasma_energy_of_free_electrons_eV": 2.9, "least_unscreened_plasma_energy_over_polarisations_eV": 2.77, "polarisation_of_plasmon_and_onset": "none, as they are those of the mean ε", "lowest_plasmon_eV": 1.28, "interband_onset_eV": null, "width_of_clear_window_above_plasmon_eV": 0.0, "reflectance_percent": {"450 nm": 20, "550 nm": 25, "633 nm": 23, "650 nm": 22}, "permittivity_at_633_nm": {"ε1": 7.0, "ε2": 3.1}, "dip_in_reflectance": {"wavelength_nm": 470, "reflectance_percent": 19}, "interband_ε2": {"0.5 eV": 20, "0.75 eV": 5.6, "1 eV": 2.8, "1.25 eV": 1.3, "1.5 eV": 0.92, "2 eV": 3.3, "3 eV": 3.4, "5 eV": 6.6}, "colour_CIELAB": {"L*": 56, "a*": -2, "b*": 5, "C*": 6}, "sunlight_absorbed_by_an_opaque_piece_percent": 69, "daylight_through_a_10_nm_film_percent": 62, "width_of_hyperbolic_range_eV": 0.0, "absorption_of_a_small_sphere_in_water_um2_per_um3": {"400 to 700 nm": 8.5, "700 to 1350 nm": 15}, "mean_interband_ε2_from_800_to_2500_nm": 4.4}, "ground_state": {"method": "r²SCAN", "program": "dft", "energy_above_hull_meV_per_atom": 3, "magnetic_order": "none"}, "notes_on_the_results": {"notes": ["The free electrons' plasma energy is 2.90 eV (3.1 along b, 2.8 nearly perpendicular to the ab plane and 2.8 at 5° from a). With the transitions between bands, the lowest plasmon lies at 1.28 eV, where the mean ε₁ rises through zero and ε₂, with the free electrons' part, is 1.6.", "Up to 8 eV, the mean ε₂ of the transitions between bands has local peaks of 4.7 at 2.3 eV and 8.0 at 4.4 eV. It is already over 1 at 0.3 eV, the lowest energy that is looked at, so no onset is given. But it falls under 1 higher up. Counting only energies below 5 eV, it stays there longest from 1.38 eV, and that stretch ends at 1.70 eV. It is over 1 at the plasmon, so no clear window, in which it would stay under 1, opens there.", "At 633 nm, depending on the polarisation, the reflectance runs from 19 to 26%, a contrast of 7 points.", "Between 0.5 and 5 eV, a small sphere of it in water absorbs with its most prominent peak at 1.11 eV, where its cross-section for each volume is 34 μm² per μm³ and ε is −4.5 + 3.0i for the polarisation that absorbs most. The sphere's plasmon needs ε₁ near −3.5 and a small ε₂.", "From 7.81 eV to 8 eV, the highest that is looked at, ε₁ is negative for one polarisation and positive for another, and that is the widest of several such stretches. But to count as hyperbolic it has to be larger in size than ε₂ in both, and no such range is 0.05 eV wide. Within that stretch it comes nearest at 7.89 eV, where ε is −1.1 + 9.2i at 58° from a and 0.82 + 8.0i at 23° from c."]}, "run_times": {"this_property": ["r²SCAN single point with independent-particle optics (8 atoms, 384 k-points, 192-point k-mesh for the optics, 97 bands, k·p interpolation between the k-points): 1.9 min on 4 vCPUs (AMD EPYC)."]}}